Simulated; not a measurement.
{"formula": "Ba2B6O9(OH)4", "space_group": "P2_1", "property": "the band gap in LAK, TASK, mTASK or HLE17, semilocal stand-ins for a hybrid", "method": {"name": "a meta-GGA made for gaps, starting from the crystal as relaxed in r²SCAN", "program": "VASP 6.6.1", "settings": {"functional": "LAK"}, "run_in": "LAK", "in_general": "Each meta-GGA is self-consistent on the ground state's structure and magnetic order, without spin–orbit coupling. Against measured gaps, our mean signed errors for s–p semiconductors and for insulators over 4.5 eV were: TASK +0.1 and −0.5 eV, mTASK +0.4 and +0.5, LAK −0.2 and −2.4, HLE17 −0.3 and −1.7, and r²SCAN −0.6 and −2.5. All were low for oxides with empty d shells, and TASK averaged −0.7 in oxides and fluorides. VASP gives the levels, and our own scripts find the band edges. Any check in GPAW calls Libxc through a wrapper of our own for LAK and HLE17, and makes some of its PAW files afresh."}, "values": {"band_gap_in_LAK_in_eV": 5.95, "excess_of_the_least_direct_gap_over_the_band_gap_in_LAK_in_eV": 0}, "structure": {"cell": {"a": 6.837, "b": 8.721, "c": 8.474, "beta": 100.68}, "sites": [["Ba", "2a", 0.1952, 0, 0.2822], ["Ba", "2a", 0.2458, 0.1397, 0.7638], ["H", "2a", 0.184, 0.8017, 0.6051], ["H", "2a", 0.3228, 0.5477, 0.7381], ["H", "2a", 0.3789, 0.8387, 0.0062], ["H", "2a", 0.4416, 0.2692, 0.2095], ["B", "2a", 0.0721, 0.3544, 0.0574], ["B", "2a", 0.0955, 0.3638, 0.3667], ["B", "2a", 0.1403, 0.6344, 0.0527], ["B", "2a", 0.355, 0.5699, 0.4089], ["B", "2a", 0.367, 0.463, 0.9636], ["B", "2a", 0.4577, 0.2935, 0.4526], ["O", "2a", 0.0083, 0.5158, 0.0344], ["O", "2a", 0.0375, 0.2944, 0.2075], ["O", "2a", 0.063, 0.7747, 0.0794], ["O", "2a", 0.0823, 0.8736, 0.5573], ["O", "2a", 0.162, 0.5273, 0.3614], ["O", "2a", 0.2507, 0.2705, 0.4657], ["O", "2a", 0.2669, 0.465, 0.7924], ["O", "2a", 0.2802, 0.337, 0.039], ["O", "2a", 0.3351, 0.6137, 0.0411], ["O", "2a", 0.4087, 0.7232, 0.4078], ["O", "2a", 0.4171, 0.9459, 0.0173], ["O", "2a", 0.4879, 0.721, 0.6908], ["O", "2a", 0.4973, 0.962, 0.5481]], "relaxed_in": "r²SCAN", "starting_structure": "a measured one from the Crystallography Open Database"}, "notes_on_the_results": {"notes": ["Band gap in LAK, by VASP, on the structure that r²SCAN gave: 5.95 eV, direct, at Γ.", "Band gap in r²SCAN itself, by our DFT code in the ground state: 6.06 eV, direct, at Γ."]}, "run_times": {"this_calculation": ["VASP, LAK ground state and band-edge search (50 atoms, 24 k-points): 35 min on 16 vCPUs (AMD EPYC)."]}}